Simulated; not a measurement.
{"formula": "V3Pt", "space_group": "Pm-3n", "property": "optical response and colour of a metal", "method": {"name": "r²SCAN", "program": "dft", "known_error": "In our tests on 21 metals, its reflectance near 633 nm missed the measured one by 4 percentage points in the median, but by 19 to 28 in copper, TiN and AuAl₂, and in an earlier test by 38 in VN."}, "notes": ["The spectrum is that of independent particles, without local fields or spin–orbit coupling. The free electrons' damping isn't calculated, but taken as 0.1 eV. The transitions between bands are smeared by 0.1 eV, and their lifetimes, which would smooth peaks and dips, are left out.", "A reflectance is a flat surface's at normal incidence, and the colour is that of its mirror reflection in daylight. They and ε are means over polarisations. The film is free-standing and has that mean ε, and the sunlight is AM1.5G. The sphere is far smaller than the wavelength, and a value for a range is a mean over photon energy.", "These are the figures of the magnetic order that is given, and can change much with that order. The plasma energy and colour can be far off if the moments are false. Its magnetic order, with its orbitals, has less symmetry than the structure, and so adds to any difference between polarisations. Domains, or warmth, would average that part out.", "The lowest plasmon is taken as the first energy at which ε₁ rises through zero with an ε₂ under 2, or under 5 if that zero is sharp. The strongest peak of energy loss can lie far higher. Over 8 eV ε₁ often grazes zero, so the plasmon can be many eV wide, and another zero could have counted. Its energy hasn't been tested against measurement.", "The remaining notes are on the crystal's structure and ground state.", "r²SCAN can give a metal moments that are too large, or that the real one lacks, and can choose the wrong order."], "values": {"unscreened_plasma_energy_of_free_electrons_eV": 2.73, "polarisation_of_plasmon_and_onset": "in the direction in which the crystal conducts best", "lowest_plasmon_eV": 11.21, "interband_onset_eV": null, "reflectance_percent": {"450 nm": 63, "550 nm": 67, "633 nm": 69, "650 nm": 69}, "permittivity_at_633_nm": {"ε1": -11, "ε2": 41}, "interband_ε2": {"0.5 eV": 114, "0.75 eV": 72, "1 eV": 52, "1.25 eV": 51, "1.5 eV": 53, "2 eV": 39, "3 eV": 16, "5 eV": 8.8}, "plasmonic_quality_−ε1/ε2_at_633_nm": 0.26, "colour_CIELAB": {"L*": 86, "a*": 0, "b*": 4, "C*": 4}, "sunlight_absorbed_by_an_opaque_piece_percent": 34, "daylight_through_a_10_nm_film_percent": 12, "width_of_hyperbolic_range_eV": null, "absorption_of_a_small_sphere_in_water_um2_per_um3": {"400 to 700 nm": 11, "700 to 1350 nm": 2.6}, "mean_interband_ε2_from_800_to_2500_nm": 62}, "structure": {"cell": {"a": 4.794}, "sites": [["V", "6c", 0.25, 0, 0.5], ["Pt", "2a", 0, 0, 0]], "relaxed_in": "r²SCAN", "starting_structure": "a measured one from the Crystallography Open Database"}, "ground_state": {"method": "r²SCAN", "program": "dft", "energy_above_hull_meV_per_atom": 0, "magnetic_order": "antiferromagnetic"}, "notes_on_the_results": {"notes": ["The free electrons' plasma energy is 2.73 eV (3.0 at 45° from b, 2.8 along a and 2.4 at 45° from c). The plasmon is given for light polarised in the direction in which the crystal conducts best. That polarisation's ε₁ first rises through zero at 0.36 eV, but with an ε₂ of 149 that is too damped to count as a plasmon. The lowest zero that is sharp, or has little loss, is the plasmon at 11.21 eV.", "For light polarised in the direction in which the crystal conducts best, the ε₂ of the transitions between bands is already over 1 at 0.3 eV, the lowest energy that is looked at, so no onset is given. A clear window, in which it stays under 1 just above the plasmon, is looked for only where the plasmon lies under 5 eV.", "At 633 nm, depending on the polarisation, the reflectance runs from 67 to 70%, a contrast of 4 points by the unrounded values.", "The absorption of a small sphere of it in water has no strong, clear peak between 0.5 and 5 eV, but rises to 59 μm² per μm³ by 5 eV. The sphere's plasmon needs ε₁ near −3.5 and a small ε₂.", "From 0.3 eV, the lowest energy that is looked at, to 0.98 eV, ε₁ is negative for one polarisation and positive for another, and that is the widest of several such stretches. But to count as hyperbolic it has to be larger in size than ε₂ in both, and no such range is 0.05 eV wide. Within that stretch it comes nearest at 0.44 eV, where ε is −26 + 148i along a and 25 + 142i at 45° from c.", "The order of its spins splits polarisations that the structure makes alike, so its contrast between polarisations and any hyperbolic range may owe something to that order, and aren't given as values."]}, "run_times": {"this_property": ["r²SCAN single point with independent-particle optics (8 atoms, 864 k-points, 75 empty bands, spin-polarised): 12 min on 16 vCPUs (AMD EPYC)."]}}